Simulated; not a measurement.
{"formula": "Ti7TaN8", "space_group": "Fm-3m", "property": "relaxed structure and formation energy", "method": {"name": "r²SCAN", "program": "dft", "known_error": "On compounds other than oxides and halides in our tests, it missed measured formation enthalpies by 0.06 eV per atom and volumes by 1.6% on average. Its competing phases and elements may have used one too. Put on one zero, their energies agreed within 0.13 meV per atom in nine of ten, but about one magnetic run in fifty ended in another state."}, "notes": ["A learned potential took the relaxation's first steps, and DFT finished it. No distortion of lower symmetry was looked for, except any that an order of spins or orbitals brings, so the crystal may be unstable against one.", "The values with spin–orbit coupling rest on a further run, with no atom moved. All the others leave it out.", "The hull is built from a list of measured and predicted phases of these elements, in the same method. Most of those were relaxed by a learned potential and then loosely by DFT, which in a few left the potential's cell as it was.", "In our tests the cohesive energies of 22 transition metals missed by 0.4 eV per atom on average, and a compound carries its elements' errors in proportion.", "The states at the Fermi level are averaged over about 0.1 eV.", "A label such as Ti1 counts that element's sites, in the structure's order.", "The formation energy is relative to ω-Ti (lower in r²SCAN than its usual form), bcc Ta and N₂ molecules.", "Our list of phases has no other structure of this formula, so none was compared."], "values": {"formation_energy_eV_per_atom": -1.84, "energy_above_hull_meV_per_atom": 30, "cohesive_energy_eV_per_atom": 6.78, "band_gap_eV": 0.0, "states_at_fermi_level_per_eV_per_atom": 0.39, "unenhanced_sommerfeld_coefficient_mJ_per_K2_per_mol_of_atoms": 0.93, "density_g_per_cm3": 6.76, "volume_Å3_per_atom": 9.64, "magnetic_order": "none", "formation_energy_with_spin_orbit_eV_per_atom": -1.839, "band_gap_with_spin_orbit_eV": 0.0, "states_at_fermi_level_with_spin_orbit_per_eV_per_atom": 0.39, "dimensions_of_bonding": 3, "is_polar": false, "nearest_neighbours_Å": {"Ti–N": 2.11, "Ta–N": 2.14}, "neighbours": {"Ti1": "6 N at 2.11 Å and 12 Ti at 3.01 Å [TiN₆ octahedron]", "Ti2": "6 N at 2.13 Å, 10 Ti at 3.01 Å and 2 Ta at 3.01 Å [TiN₆ octahedron]", "Ta": "6 N at 2.14 Å and 12 Ti at 3.01 Å [TaN₆ octahedron]", "N1": "6 Ti at 2.13 Å", "N2": "5 Ti (1 at 2.11 and 4 at 2.13 Å) and 1 Ta at 2.14 Å"}, "lowest_mixture_of_other_formulas": [{"formula": "TiN", "space_group": "Fm-3m", "share_of_atoms": 0.875, "formation_energy_eV_per_atom": -1.943, "structure_is_from": "the Materials Project"}, {"formula": "TaN", "space_group": "P-62m", "share_of_atoms": 0.125, "formation_energy_eV_per_atom": -1.359, "structure_is_from": "the Materials Project"}], "energy_above_that_mixture_meV_per_atom": 30}, "structure": {"cell": {"a": 8.513}, "sites": [["Ti", "4a", 0, 0, 0], ["Ti", "24d", 0, 0.25, 0.25], ["Ta", "4b", 0.5, 0.5, 0.5], ["N", "8c", 0.25, 0.25, 0.25], ["N", "24e", 0.2483, 0, 0]], "relaxed_in": "r²SCAN", "before_relaxation": {"source": "an ordered model of a disordered alloy, made by putting other elements into a structure from the Materials Project or the Crystallography Open Database and relaxing it with the learned potential PET-OMat", "space_group": "Fm-3m", "cell": {"a": 8.555}, "sites": [["Ti", "4a", 0, 0, 0], ["Ti", "24d", 0, 0.25, 0.25], ["Ta", "4b", 0.5, 0.5, 0.5], ["N", "8c", 0.25, 0.25, 0.25], ["N", "24e", 0.2482, 0, 0]]}}, "notes_on_the_results": {"notes": ["No lower state came from starting with parallel spins."]}, "run_times": {"relaxation_and_ground_state": ["The learned potential PET-MAD, first guess at the structure, which DFT may not use (16 atoms): 19 s on 4 vCPUs (Intel Xeon).", "r²SCAN single point, 5 runs (16 atoms): from 5 s (4×4×4 k-mesh, spin-polarised) to 13 s (11×11×11 k-mesh) on 4 vCPUs (AMD EPYC), summing to 39 s.", "r²SCAN relaxation (16 atoms, 6×6×6 k-mesh, 5 steps): 13 s on 4 vCPUs (AMD EPYC).", "r²SCAN single point with band energies (16 atoms, 7×7×7 k-mesh, bands at 68 k-points): 11 s on 4 vCPUs (AMD EPYC).", "r²SCAN single point with density of states (16 atoms, 5×5×5 k-mesh, 10×10×10 k-mesh for the density of states): 7 s on 4 vCPUs (AMD EPYC).", "r²SCAN+SOC single point with density of states (16 atoms, 5×5×5 k-mesh, 10×10×10 k-mesh for the density of states): 8 s on 16 vCPUs (AMD EPYC).", "Together these used 8.1 vCPU-minutes."]}}